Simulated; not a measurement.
{"formula": "CsRbAs2S4", "space_group": "C2", "property": "electric field gradients and quadrupole couplings", "method": {"name": "r²SCAN+rVV10", "program": "dft", "known_error": "In our tests on 74 crystals, 83 quadrupole couplings of various elements lay typically 10% from the measured ones, and within 25% four times in five, though small ones can be far off."}, "notes": ["The gradients are for atoms at rest. Vzz is the tensor's principal value of largest size. A coupling is the size of eQVzz/h, for the isotope's tabulated quadrupole moment Q (Stone, IAEA, INDC(NDS)-0833, 2021). A site's number counts its element's sites in the structure's order.", "The remaining notes are on the crystal's structure and ground state.", "The gap in r²SCAN+rVV10 is typically 20 to 30% too narrow, by our tests."], "caution": "Some of these results are doubtful; see the notes after them.", "values": {"sites": {"Cs": {"Vzz_1e21_V_per_m2": 7.82, "asymmetry": 0.84, "isotope": "133Cs", "quadrupole_coupling_size_MHz": 0.648, "highest_NQR_line_MHz": 0.129}, "Rb": {"Vzz_1e21_V_per_m2": 3.41, "asymmetry": 0.79, "isotope": "87Rb", "quadrupole_coupling_size_MHz": 11.0, "highest_NQR_line_MHz": 6.05}, "As1": {"Vzz_1e21_V_per_m2": -17.5, "asymmetry": 0.84, "Vzz_axis": "along b", "isotope": "75As", "quadrupole_coupling_size_MHz": 132, "highest_NQR_line_MHz": 73.2}, "As2": {"Vzz_1e21_V_per_m2": -17.7, "asymmetry": 0.83, "Vzz_axis": "along b", "isotope": "75As", "quadrupole_coupling_size_MHz": 133, "highest_NQR_line_MHz": 73.6}, "S1": {"Vzz_1e21_V_per_m2": 14.0, "asymmetry": 0.8, "isotope": "33S", "quadrupole_coupling_size_MHz": 23.6, "highest_NQR_line_MHz": 13.0}, "S2": {"Vzz_1e21_V_per_m2": 14.3, "asymmetry": 0.92, "isotope": "33S", "quadrupole_coupling_size_MHz": 24.0, "highest_NQR_line_MHz": 13.6}}}, "structure": {"cell": {"a": 8.469, "b": 10.552, "c": 6.478, "beta": 116.68}, "sites": [["Cs", "2a", 0, 0, 0], ["Rb", "2b", 0, 0.3247, 0.5], ["As", "2a", 0, 0.5998, 0], ["As", "2b", 0, 0.728, 0.5], ["S", "4c", 0.1925, 0.6015, 0.449], ["S", "4c", 0.1941, 0.7255, 0.9508]], "relaxed_in": "r²SCAN+rVV10", "starting_structure": "a calculated one from the Open Quantum Materials Database"}, "ground_state": {"method": "r²SCAN+rVV10", "program": "dft", "energy_above_hull_meV_per_atom": 60, "magnetic_order": "none"}, "notes_on_the_results": {"notes": ["By Löwdin's projections, As1's p orbital along the axis of Vzz holds 1.08 electrons, and the two across it 0.83 each on average; As2's p orbital along the axis of Vzz holds 1.08 electrons, and the two across it 0.83 each on average. These counts move charge from anions to cations, so they compare only between sites with like neighbours, and to about 0.03 electron. In our tests such counts followed large changes of a gradient, but not always those of about 10%.", "Where the asymmetry is near 1, Vzz's sign and axis say little."]}, "run_times": {"this_property": ["r²SCAN+rVV10 single point with electric field gradients (8 atoms, 150 k-points): 22 s on 4 vCPUs (Intel Xeon).", "r²SCAN+rVV10 single point (8 atoms, 150 k-points): 68 s on 4 vCPUs (Intel Xeon).", "Together these used 6.0 vCPU-minutes."]}}